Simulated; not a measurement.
{"formula": "GaAs", "space_group": "F-43m", "property": "point defect", "of": {"defect": "B on As's site"}, "method": {"name": "HSE06 supercell at one k-point, with the atoms relaxed from where r²SCAN left them after a search in PBEsol, and corrected for its size, with r²SCAN's changes of energy in a larger supercell of 128 atoms", "program": "VASP 6.6.1, with our DFT code for the band gap and the permittivities, our DFT code for the step to the valence-band top, and pydefect 0.10.1 for the correction", "known_error": "This sort of defect wasn't checked systematically, but donors' levels deeper than 0.1 eV were 0.3 eV from measured ones on average, and anion vacancies' 0.5 eV; those tests had no larger supercell and no relaxation in the hybrid. This method failed a later check on impurities of many sorts, though it would have passed without the cases in Ge. It missed 11 of 52 measured levels, and we allowed at most a fifth. With each missed one put at a band edge, it was off by 17% of the gap on average, and a guess of mid-gap by 24%. That leaves out 54 more, which it hadn't settled or hadn't been run for. Of the 33 in hosts other than Ge it missed 2, and was off by 9%, against that guess's 24%. Any check of this hybrid's levels against measurement, here or in the notes, used r²SCAN's step from the supercell's highest filled level to the valence-band top. None was repeated with the hybrid's own step, which is used here. That step is calculated in our DFT code, and is taken to be the same in VASP."}, "notes": ["Charges from 0 to −2 were calculated, in a supercell of 54 atoms whose images lie 12.0 Å apart. There, at one mean-value k-point, away from Γ, VASP relaxed eight defect structures with PBEsol, and then, with r²SCAN, the best at each charge that the defect held. A relaxation stops, often at its first step in the second functional, once it is predicted to gain under 4 meV more in the first or 8 meV in the second, and that gain is counted. One that runs out of steps may have up to 50 meV left. The size correction (after Kumagai and Oba) uses a static permittivity of 13.6.", "Only the nearest neighbours are listed, so longer bonds may be left out."], "caution": "Some of these results are doubtful; see the notes after them.", "values": {"host_band_gap_eV": 1.35, "stable_charges": [0, -1, -2], "further_charges_may_be_stable": true, "transition_levels": [{"charges": "0/-1", "above_valence_band_eV": null, "below_conduction_band_eV": null}, {"charges": "-1/-2", "above_valence_band_eV": null, "below_conduction_band_eV": null}]}, "structure": {"cell": {"a": 5.666}, "sites": [["Ga", "4a", 0, 0, 0], ["As", "4c", 0.25, 0.25, 0.25]], "relaxed_in": "r²SCAN", "starting_structure": "a measured one from the Crystallography Open Database"}, "ground_state": {"method": "r²SCAN", "program": "our DFT code", "energy_above_hull_meV_per_atom": 0, "magnetic_order": "none"}, "notes_on_the_results": {"notes": ["VASP then relaxed the perfect cell and two of the defect's structures in HSE06, on the same lattice. The perfect cell's atoms hardly moved. The valence-band top is the perfect cell's highest level, moved by HSE06's own step from its k-point to the true top, and the gap of 1.4 eV is HSE06's by our DFT code. The step from the perfect cell's highest filled level to the valence-band top is 0.21 eV, by two HSE06 runs in our DFT code on r²SCAN's structures: the perfect supercell at its one k-point, and the crystal's own cell on a k-mesh. Having only one k-point shifts that level, usually downwards through the exact exchange, and counting the step from it cancels that error.", "A carrier is widely spread in the hybrid. In so small a cell its exchange with itself and the size correction then make its level too deep, so that isn't settled. In our tests such acceptors came out 0.15 to 0.35 eV deeper than measured.", "With r²SCAN, VASP also relaxed the states that are stable or nearly so in a larger supercell, of 128 atoms whose images lie 16.0 Å apart, and corrected them likewise. That changed their energies by −0.02 eV at −2. HSE06 wasn't run in that cell, and its energies at those charges are given the same changes.", "As the Fermi level rises through the gap, the defect's charge goes from 0 to −1, then −2. (0/−1) isn't settled: at a charge of 0, a further hole may well be held like the one before it, but this method can't show by how much. (−1/−2) isn't settled, and came out 0.38 eV above the valence-band top and 0.97 eV below the conduction-band bottom. It isn't known whether the defect can turn positive.", "Counting from the valence-band top, the study from r²SCAN's energies, in the same gap, has (0/−1) shallow, about 0.031 eV from the valence-band top by a hydrogen-like model; (−1/−2) shallow, about 0.12 eV from the valence-band top by a hydrogen-like model.", "At a charge of −2, it has 4 Ga at 2.09 Å, where As had 4 Ga at 2.45 Å. At a charge of −1, with one unpaired electron and 33% of the atoms' spin on one B, two As and two Ga, it has 4 Ga at 2.10 Å, where As had 4 Ga at 2.45 Å.", "The defect's own relaxation in HSE06 gained 0.01 eV at −1 and 0.00 eV at −2. At a charge of −1 a carrier has a wide orbital, which in so small a cell gains up to 0.11 eV too much by exchange with itself, so it may be bound that much less.", "The following capture's numbers are only for information, and aren't settled, since its level isn't. At a charge of −1 the defect can capture an electron from the conduction-band bottom, which frees 0.97 eV. The atoms then move, by 0.9 amu^½ Å in mass-weighted distance, and give 0.08 eV to phonons, so the emission peaks at 0.89 eV. Of that relaxation, 0.04 eV is the correction for the cell's size, mostly for the ions' polarisation beyond it. The motion and its forces are only those within the cell. They relax too little within the cell for the phonons' energy to be told from noise, but by a classical estimate the band is 0.15 eV wide at half its height at 300 K. As it came, that energy is 37 meV, for a Huang–Rhys factor of 2.2, which is only for information. The two states' parabolas cross 2.5 eV up, which is the classical barrier to capture without light. Any error in HSE06's gap passes into these energies.", "The functionals r²SCAN and HSE06 agree that this defect can turn negative (an acceptor level), and that it is stable at a charge of 0, −1 and −2. A level counts here however deep it is, and needn't dope the crystal. Further charges may be stable in each. No level has a value in two of them. These results aren't independent: the hybrid starts from r²SCAN's structures and spins and tries no other charge, and r²SCAN takes HSE06's band edges. The defect wasn't calculated in DD-RSH-CAM.", "The remaining notes are on the crystal's structure and ground state.", "At its size, the gap in r²SCAN is typically 20 to 40% too narrow, by our tests, and can be under half the real one."]}, "run_times": {"this_property": ["Our DFT code, r²SCAN single point (2 atoms, 6×6×6 k-mesh): 3 s on 4 vCPUs (AMD EPYC).", "Our DFT code, HSE06 single point with band energies (2 atoms, 7×7×7 k-mesh, bands at 1 k-point): 8 s on 16 vCPUs (AMD EPYC).", "Our DFT code, r²SCAN single point with band energies (2 atoms, 7×7×7 k-mesh, bands at 4 k-points): 4 s on 4 vCPUs (AMD EPYC).", "Our DFT code, r²SCAN DFPT Γ-point phonons, permittivity and Born charges with their ground state (2 atoms, 8×8×8 k-mesh, further k-points of its own for the field's response): 16 s on 4 vCPUs (Intel Xeon).", "pydefect, finite-size charge corrections, 11 runs: 2 to 3 s each on 4 vCPUs (AMD EPYC), summing to 24 s.", "Our DFT code, HSE06 single point of the perfect supercell for the step to the valence-band top (54 atoms, 1 k-point): 38 s on 16 vCPUs (Intel Xeon).", "Our DFT code, HSE06 single point with band edges for the step to the valence-band top (2 atoms, 576 k-points): 17 s on 16 vCPUs (Intel Xeon).", "Its runs, timed or not, include those on the perfect crystal, and the semilocal search for the defect's structures."]}}